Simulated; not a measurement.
{"material": "amorphous Zn₆₁Sn₃₉ oxide", "family": "amorphous oxide semiconductors", "design": {"base": "Sn", "second": "Zn", "second_percent": 61, "third": null, "third_percent": 0, "fourth": null, "fourth_percent": 0}, "nominal_atomic_percent": {"O": 58.16, "Sn": 16.32, "Zn": 25.52}, "method": "One cell of this glass, which learned potentials quenched from the melt and DFT then relaxed. One cell's values scatter about the glass's. Springs kept the hot anions from pairing. So fast a quench leaves more disorder than a real glass has, and the composition may really crystallise or unmix. VASP then calculated the cells in r²SCAN+rVV10 at one k-point, without spin. A cell counts as relaxed if no force is over 0.15 eV/Å. A learned potential proposes how the ions follow a strain or a field, and directions in which it slides are pinned. That can leave one cell's modulus a fifth too high. The moduli are Voigt's averages, an upper bound. Neighbours are counted within 1.32 times the cation's usual distance to its three nearest anions, and their means are over the cations. The mean bond length averages each kind of bond's median. The formation energy is from the elements' crystals and molecules, whose runs had their own cutoff and k-meshes, with no correction. The electrons' responses are plain r²SCAN's. ε∞ is from our DFT code, by perturbation theory on a 3×3×3 mesh, with the cells as VASP had relaxed them. The ions' part of κ is VASP's, with Born charges from a finite field at one k-point. The spectrum is VASP's, of independent electrons on a 3×3×3 mesh, with the empty bands raised by HSE06's shift. Tauc's line is fitted where α is 30,000 to 200,000 per cm, and no gap is given where it ends well below the cells' lowest transitions. The index is at 633 nm, from our DFT code's ε∞, with that spectrum's dispersion.", "check_against_measurements": {"summary": "Against measurements on dense films and bulk glasses of oxides and oxynitrides, this method's mean error, and its root-mean-square error in a change, were: density 1% low and 5% (45 cases); Young's modulus 18% low and 21% (29 cases); index 1% high and 3% (34 cases); dielectric constant κ 3% low and 37% (76 cases); Tauc gap 13% low and 23% (31 cases, and 1 with no value). Over amorphous materials of all sorts, they were 1% high and 2% for 50 bond lengths, and 1% high and 13% for 53 coordination numbers. No formation energy or thermal conductivity was compared. Those cases had ε∞ from VASP's finite field at one k-point, so the index and κ with our DFT code's ε∞ haven't been compared with measurements.", "properties": {"density": {"bar": "met", "least_change_taken_as_resolved": "12%"}, "Young's modulus": {"bar": "missed, with an error in a change of 21% (23% among films), against a bar of 11% and 64% for predicting no change", "least_change_taken_as_resolved": "26%"}, "refractive index": {"bar": "missed, with an error in a change of 4.1% among films, against a bar of 3.5% and 19% for predicting no change", "least_change_taken_as_resolved": "7%"}, "dielectric constant κ": {"bar": "missed, with an error in a change of 37% (45% among films), against a bar of 15% and 90% for predicting no change", "least_change_taken_as_resolved": "57%"}, "mean bond length": {"bar": "missed, with an error in a change of 2.7% among films, against a bar of 2% and 22% for predicting no change", "least_change_taken_as_resolved": "4%"}, "mean coordination number": {"bar": "missed, with an error in a change of 13% (15% among films), against a bar of 10% and 69% for predicting no change", "least_change_taken_as_resolved": "17%"}}}, "atoms_in_the_cell": {"O": 57, "Sn": 16, "Zn": 25}, "density_g_per_cm3": 5.929, "youngs_modulus_gpa": 103.065, "mean_coordination": 4.756, "mean_bond_length_angstrom": 2.018, "formation_energy_ev_per_atom": -1.648, "static_dielectric_constant": 13.669, "refractive_index": 2.111, "bulk_modulus_gpa": 101.78, "shear_modulus_gpa": 38.71, "electronic_dielectric_constant": 4.189, "hse06_gap_between_levels_at_gamma_ev": 2.262, "failures": [], "structure_from_the_learned_potential": {"cubic_cell_side_angstrom": 10.782, "positions_angstrom": {"O": [[8.674, 9.179, 4.612], [1.108, 6.887, 5.141], [8.925, 6.716, 8.848], [1.512, 3.067, 1.163], [7.517, 4.811, 6.969], [1.193, 7.845, 0.444], [4.329, 0.895, 4.069], [1.549, 5.612, 2.123], [4.948, 2.702, 1.482], [6.516, 4.349, 10.488], [1.856, 2.172, 4.285], [7.357, 8.248, 7.181], [8.309, 3.111, 4.919], [0.903, 6.917, 8.107], [1.343, 4.166, 8.894], [7.115, 0.998, 3.281], [5.202, 8.962, 5.58], [1.911, 9.424, 8.147], [10.668, 4.842, 6.65], [3.165, 7.414, 6.792], [4.97, 9.896, 1.753], [8.671, 3.112, 1.542], [6.616, 4.691, 3.08], [4.147, 3.697, 9.54], [3.444, 4.165, 3.707], [10.656, 4.167, 4.006], [1.853, 1.397, 9.219], [6.702, 0.813, 0.362], [3.51, 1.479, 7.106], [1.318, 10.749, 1.779], [5.565, 6.848, 8.81], [4.285, 0.869, 10.224], [6.82, 8.232, 3.141], [8.62, 6.414, 1.316], [9.361, 3.438, 8.893], [5.57, 3.157, 5.394], [9.782, 9.029, 10.295], [10.623, 7.887, 2.691], [10.578, 5.092, 10.622], [6.427, 2.041, 8.554], [10.329, 9.24, 6.749], [4.959, 6.175, 1.287], [8.407, 6.38, 4.716], [2.918, 4.017, 6.502], [5.205, 10.022, 8.366], [5.852, 6.362, 5.41], [10.021, 0.862, 4.027], [7.525, 0.337, 6.082], [7.116, 9.019, 10.536], [3.535, 9.113, 10.069], [9.111, 10.284, 1.688], [10.13, 1.247, 10.459], [1.916, 9.88, 5.006], [8.551, 10.705, 8.596], [10.377, 1.493, 6.696], [2.96, 6.07, 10.018], [3.527, 7.927, 3.507]], "Sn": [[3.659, 2.629, 5.13], [0.072, 9.296, 1.268], [10.354, 5.243, 8.598], [3.274, 0.039, 8.611], [1.552, 3.804, 3.033], [7.021, 4.723, 5.016], [9.448, 10.744, 5.72], [7.038, 8.087, 5.214], [2.119, 7.794, 9.492], [5.386, 0.984, 2.354], [2.742, 3.013, 8.234], [4.898, 5.6, 10.159], [5.347, 9.888, 10.537], [1.387, 8.506, 6.376], [5.625, 2.467, 10.323], [8.521, 10.686, 10.597]], "Zn": [[7.634, 4.712, 1.441], [1.773, 4.697, 0.053], [7.844, 10.0, 3.065], [1.294, 1.323, 0.37], [4.126, 7.072, 5.132], [8.387, 7.511, 10.575], [1.742, 7.226, 3.228], [7.627, 3.37, 8.112], [10.189, 1.505, 8.549], [5.09, 7.83, 2.321], [10.211, 3.12, 5.662], [1.137, 0.438, 3.738], [4.835, 4.569, 2.462], [1.864, 5.643, 6.651], [10.671, 6.33, 1.288], [5.058, 8.246, 7.479], [7.219, 6.413, 7.888], [9.101, 8.72, 8.181], [8.914, 2.278, 3.181], [8.657, 7.33, 3.002], [9.799, 3.238, 0.081], [3.799, 9.788, 4.49], [10.219, 5.851, 5.007], [6.812, 1.755, 5.118], [6.779, 0.254, 7.811]]}}, "structure_relaxed_by_dft": {"cubic_cell_side_angstrom": 10.758, "positions_angstrom": {"O": [[8.679, 9.145, 4.593], [1.108, 6.863, 5.123], [8.905, 6.698, 8.837], [1.531, 3.049, 1.169], [7.496, 4.807, 6.966], [1.183, 7.818, 0.442], [4.29, 0.901, 4.047], [1.556, 5.597, 2.104], [4.939, 2.709, 1.471], [6.515, 4.337, 10.441], [1.84, 2.179, 4.296], [7.349, 8.249, 7.177], [8.298, 3.109, 4.923], [0.887, 6.902, 8.091], [1.332, 4.153, 8.877], [7.094, 1.018, 3.274], [5.189, 8.955, 5.568], [1.909, 9.404, 8.123], [10.642, 4.823, 6.632], [3.158, 7.39, 6.783], [4.944, 9.886, 1.749], [8.635, 3.099, 1.529], [6.602, 4.692, 3.082], [4.135, 3.683, 9.511], [3.438, 4.166, 3.709], [10.619, 4.161, 3.981], [1.835, 1.385, 9.187], [6.689, 0.815, 0.351], [3.496, 1.474, 7.072], [1.334, 10.711, 1.782], [5.556, 6.852, 8.809], [4.265, 0.868, 10.195], [6.8, 8.24, 3.14], [8.592, 6.41, 1.329], [9.343, 3.41, 8.862], [5.561, 3.153, 5.375], [9.762, 9.006, 10.259], [10.606, 7.874, 2.695], [10.548, 5.072, 10.605], [6.39, 2.018, 8.514], [10.308, 9.202, 6.737], [4.955, 6.169, 1.276], [8.383, 6.372, 4.717], [2.923, 4.017, 6.493], [5.18, 9.992, 8.343], [5.837, 6.358, 5.4], [9.996, 0.86, 4.003], [7.516, 0.307, 6.053], [7.098, 8.996, 10.509], [3.514, 9.09, 10.064], [9.086, 10.242, 1.683], [10.12, 1.235, 10.455], [1.908, 9.855, 4.999], [8.545, 10.703, 8.574], [10.385, 1.471, 6.674], [2.957, 6.049, 9.984], [3.52, 7.914, 3.488]], "Sn": [[3.652, 2.625, 5.129], [0.073, 9.274, 1.263], [10.323, 5.223, 8.581], [3.265, 0.043, 8.578], [1.551, 3.8, 3.031], [7.008, 4.721, 5.016], [9.447, 10.71, 5.701], [7.025, 8.085, 5.212], [2.11, 7.772, 9.471], [5.367, 0.995, 2.352], [2.728, 3.007, 8.215], [4.89, 5.581, 10.13], [5.324, 9.86, 10.513], [1.38, 8.475, 6.361], [5.614, 2.457, 10.291], [8.502, 10.666, 10.573]], "Zn": [[7.609, 4.708, 1.44], [1.771, 4.689, 0.064], [7.826, 10.004, 3.072], [1.305, 1.313, 0.375], [4.109, 7.054, 5.111], [8.354, 7.485, 10.553], [1.745, 7.216, 3.207], [7.6, 3.354, 8.096], [10.178, 1.493, 8.53], [5.086, 7.818, 2.316], [10.202, 3.105, 5.655], [1.142, 0.444, 3.729], [4.82, 4.578, 2.464], [1.855, 5.623, 6.634], [10.63, 6.301, 1.304], [5.03, 8.216, 7.46], [7.204, 6.413, 7.874], [9.103, 8.697, 8.185], [8.897, 2.295, 3.178], [8.643, 7.342, 3.011], [9.779, 3.221, 0.078], [3.79, 9.768, 4.474], [10.191, 5.839, 4.995], [6.812, 1.754, 5.126], [6.766, 0.221, 7.781]]}}, "run_times": ["r²SCAN response to a field in our DFT code, 4 runs (98 atoms): 26 to 34 s each on one H100."]}